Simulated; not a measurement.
{"formula": "Ba3Cu2HgO6", "space_group": "P4/mmm", "property": "relaxed structure and formation energy", "method": {"name": "r²SCAN", "program": "dft", "known_error": "On oxides and halides in our tests, it missed measured formation enthalpies by 0.07 eV per atom and volumes by 1% on average. Its competing phases and elements may have used any of our builds. Put on one zero, their energies agreed within 0.13 meV per atom in nine of ten, but about one magnetic run in fifty ended in another state."}, "notes": ["A learned potential took the relaxation's first steps, and DFT finished it. No distortion of lower symmetry was looked for, except any that an order of spins or orbitals brings, so the crystal may be unstable against one.", "The values with spin–orbit coupling rest on a further run, with no atom moved and the spins started along c. All the others leave it out.", "The hull is built from a list of measured and predicted phases of these elements, in the same method. Most of those were relaxed by a learned potential and then loosely by DFT, which in a few left the potential's cell as it was.", "In our tests the cohesive energies of 22 transition metals missed by 0.4 eV per atom on average, and a compound carries its elements' errors in proportion.", "A label such as Ba1 counts that element's sites, in the structure's order.", "The formation energy is relative to bcc Ba, fcc Cu, solid Hg and O₂ molecules.", "Our list of phases has no other structure of this formula, so none was compared.", "r²SCAN binds monovalent Cu in oxides too weakly against divalent Cu and the metal, by about 0.1 eV for each Cu atom in our test against measurement. So it makes Cu₂O unstable against CuO and Cu, though the real one is stable.", "Its gap is called direct or indirect in the zone of the magnetic cell, which is twice as large as the crystal's primitive cell and folds its bands.", "r²SCAN can choose the wrong magnetic order, or give one to a crystal that really has none."], "caution": "Some of these results are doubtful; see the notes after them.", "structure": {"cell": {"a": 3.926, "c": 13.37}, "sites": [["Ba", "1a", 0, 0, 0], ["Ba", "2g", 0, 0, 0.2836], ["Cu", "2h", 0.5, 0.5, 0.1452], ["Hg", "1d", 0.5, 0.5, 0.5], ["O", "2h", 0.5, 0.5, 0.3522], ["O", "4i", 0, 0.5, 0.1448]], "relaxed_in": "r²SCAN", "before_relaxation": {"source": "a calculated one from the Alexandria database", "space_group": "P4/mmm", "cell": {"a": 3.973, "c": 13.62}, "sites": [["Ba", "1a", 0, 0, 0], ["Ba", "2g", 0, 0, 0.2827], ["Cu", "2h", 0.5, 0.5, 0.1434], ["Hg", "1d", 0.5, 0.5, 0.5], ["O", "2h", 0.5, 0.5, 0.3521], ["O", "4i", 0, 0.5, 0.1439]]}}, "values": {"formation_energy_eV_per_atom": -1.819, "energy_above_hull_meV_per_atom": 20, "cohesive_energy_eV_per_atom": 4.44, "band_gap_eV": 0.21, "gap_is_direct": false, "least_direct_gap_eV": 1.09, "density_g_per_cm3": 6.73, "volume_Å3_per_atom": 17.17, "magnetic_order": "antiferromagnetic", "kind_of_order_is_decided_in_this_method": true, "net_moment_μB_per_formula_unit": 0.0, "formation_energy_with_spin_orbit_eV_per_atom": -1.825, "band_gap_with_spin_orbit_eV": 0.21, "dimensions_of_bonding": 3, "is_polar": false, "nearest_neighbours_Å": {"Cu–O": 1.96, "Hg–O": 1.98, "Ba–O": 2.7}, "neighbours": {"Ba1": "8 O at 2.76 Å [distorted BaO₈ cube]", "Ba2": "8 O (4 at 2.70 and 4 at 2.92 Å)", "Cu": "5 O (4 at 1.96 and 1 at 2.77 Å) [CuO₄ square]", "Hg": "2 O at 1.98 Å (180° apart)", "O1": "1 Hg at 1.98 Å, 1 Cu at 2.77 Å and 4 Ba at 2.92 Å", "O2": "2 Cu at 1.96 Å (180° apart) and 4 Ba (2 at 2.70 and 2 at 2.76 Å)"}, "shortest_distances_of_other_pairs_Å": {"Ba–Cu": 3.34, "Ba–Ba": 3.79, "Cu–Cu": 3.88, "Hg–Hg": 3.93}, "lowest_mixture_of_other_formulas": [{"formula": "Ba2CuHgO4", "space_group": "P4/mmm", "share_of_atoms": 0.667, "formation_energy_eV_per_atom": -1.827, "structure_is_from": "the Materials Project"}, {"formula": "BaCuO2", "space_group": "Cmcm", "share_of_atoms": 0.333, "formation_energy_eV_per_atom": -1.864, "structure_is_from": "the Materials Project"}], "energy_above_that_mixture_meV_per_atom": 20}, "notes_on_the_results": {"notes": ["Through its 8 O, Ba1 shares faces with 2 Ba, edges with 4 Ba and 8 Cu, and corners with 8 Ba. Through its 8 O, Ba2 shares faces with 5 Ba and 4 Cu, and corners with 8 Ba. Through its 5 O, Cu shares faces with 4 Ba, edges with 4 Ba, and corners with 4 Cu (Cu–O–Cu 180°). That count leaves out Hg.", "Without a U, the gap in r²SCAN of a compound with moments on an open d shell can be several times too narrow."]}, "run_times": {"relaxation_and_ground_state": ["The learned potential PET-MAD, first guess at the structure, which DFT may not use (12 atoms): 10 s on 4 vCPUs (Intel Xeon).", "r²SCAN single point, 7 runs (12 atoms): from 12 s (144 k-points, light settings) to 33 s (144 k-points, spin-polarised, light settings) on 4 vCPUs (Intel Xeon), summing to 2.5 min.", "r²SCAN single point, 16 runs (spin-polarised): from 11 s to 36 s (both of those: 24 atoms, 72 k-points, light settings) on 16 vCPUs (Intel Xeon), summing to 4.7 min.", "r²SCAN relaxation, 4 runs (spin-polarised): from 16 s (12 atoms, 196 k-points, 5 steps) to 27 s (24 atoms, 100 k-points, 4 steps) on 16 vCPUs (Intel Xeon), summing to 81 s.", "r²SCAN single point with band energies, 4 runs (24 atoms, spin-polarised): from 9 s (32 k-points, bands at 13 k-points) to 62 s (100 k-points, bands at 60 k-points) on 16 vCPUs (Intel Xeon), summing to 2.2 min.", "r²SCAN+SOC single point with band energies (24 atoms, 32 k-points, bands at 13 k-points): 27 s on 16 vCPUs (Intel Xeon).", "Together these used 2.5 vCPU-hours."]}}